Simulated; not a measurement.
{"formula": "ZnAl2Se4", "space_group": "Pm", "property": "spin–orbit splittings at the band edges", "method": {"name": "r²SCAN with spin–orbit coupling", "program": "dft", "known_error": "In our tests on 11 semiconductors with no atom heavier than tellurium, r²SCAN's split-off energies were typically 5% under the measured ones (in Carrier and Wei, arXiv:cond-mat/0403409), while its gaps are usually too narrow, and its spin splittings have had only one test against measurement (Sakano et al., arXiv:1205.3005)."}, "notes": ["The bands, and so the gap, were made self-consistent with spin–orbit coupling, with no atom moved.", "The remaining notes are on the crystal's structure and ground state.", "The gap in r²SCAN+rVV10 is typically 20 to 30% too narrow, by our tests."], "caution": "The crystal's structure or ground state is in some doubt; see the notes after the results.", "values": {"r²SCAN_gap_without_the_coupling_eV": 1.71, "r²SCAN_gap_with_the_coupling_eV": 1.7, "valence_top_at": "Γ", "conduction_bottom_at": "Γ", "valence_spin_splitting_meV": 0, "valence_spin_splitting_coefficient_α_eV_Å": "under 0.05", "conduction_spin_splitting_meV": 0, "conduction_spin_splitting_coefficient_α_eV_Å": 0.13}, "measured": ["Measured on ZnAl2Se4 (I-4): band gap 3.52 eV (13 K, optical energy gap).", "Measured on ZnAl2Se4 (I-4): band gap 3.68 eV (single crystal, 10 K, direct, from A exciton series limit, E||c, excitonic reflection spectra)."], "structure": {"cell": {"a": 6.404, "b": 3.826, "c": 6.822, "beta": 90.28}, "sites": [["Zn", "1a", 0, 0, 0], ["Al", "1b", 0.0102, 0.5, 0.4813], ["Al", "1b", 0.4619, 0.5, 0.8029], ["Se", "1a", 0.3794, 0, 0.0054], ["Se", "1a", 0.8464, 0, 0.3257], ["Se", "1b", 0.3711, 0.5, 0.4766], ["Se", "1b", 0.854, 0.5, 0.8124]], "relaxed_in": "r²SCAN+rVV10", "starting_structure": "a calculated one from the Materials Project"}, "ground_state": {"method": "r²SCAN+rVV10", "program": "dft", "energy_above_hull_meV_per_atom": 53, "magnetic_order": "none"}, "notes_on_the_results": {"notes": ["Without the coupling, neither edge is a threefold level that lies clear of the other bands, so no split-off energy is given.", "Spins at the valence edge: the band's two branches lie within 1 meV of each other. Near Γ they have no splitting that is linear in k, or one with a coefficient under 0.05 eV Å. The fit gives about 0.035, which is too small to be resolved here.", "Spins at the conduction edge: the band's two branches lie within 1 meV of each other. Near Γ they part by 2αk, with a linear coefficient α of 0.13 eV Å roughly across [1 0 0] and next to nothing along it. The spins circle round the point at right angles to k, in Rashba's pattern. Their component along any one axis makes up at most 58% of their squared length, with each direction of k weighted by its splitting squared. Rashba's pattern makes up 99% of the spins' squared length, with the same weights.", "The remaining notes are on the crystal's structure and ground state.", "The crystal lies 53 meV per atom above another structure of this formula, a measured one (COD 1537366) in space group I-4."]}, "run_times": {"this_property": ["r²SCAN single point, 2 runs (7 atoms): 8 s (54 k-points) and 17 s (216 k-points) on 4 vCPUs.", "r²SCAN single point with band energies, 2 runs (7 atoms, 54 k-points): 8 s (bands at 5 k-points) and 25 s (bands at 117 k-points) on 4 vCPUs (AMD EPYC).", "r²SCAN+SOC single point with band energies (7 atoms, 54 k-points, with a search for the band edges over many further k-points): 24 s on 16 vCPUs (AMD EPYC).", "Together these used 10 vCPU-minutes."]}}